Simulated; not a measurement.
{"formula": "Gd3CuSiS7", "space_group": "P6_3", "property": "surface energy and band edges", "of": {"face": "(1 1 -2 0)", "termination": "Gd, with GdS at 0.34 Å beneath it as cut"}, "method": {"name": "r²SCAN on a slab, with HSE06 for the band edges that are marked so", "program": "dft", "known_error": "Magnets with a gap are untested, and on ten faces of other crystals ionisation energies were on average 0.8 eV too low in r²SCAN and 0.4 eV off in HSE06, and up to 1.7 and 1.1 too low."}, "notes": ["The slab was started in the crystal's magnetic order, and no other was tried at the face.", "The band edges are the crystal's own, and leave out the face's states in the gap.", "The moments are sizes, for each element's outermost atoms, however deep those lie. Each is within a sphere whose radius is about 0.4 of its atom's shortest bond, so a change in that bond at the face changes the value by that alone.", "The cut parts a slightly buckled plane of atoms, and a face that ends in the whole plane can have very different values.", "The slab's atoms weren't shaken in DFT, so any distortion that orders the orbitals at the face may have been missed. In our tests with a U on six faces whose ions have a choice of orbitals, shaking lowered two surface energies, by 12 and 23%.", "The slab is bare and stoichiometric. A learned potential (PET-OMat, with Tb for Gd) chose its cut and starting positions, from which r²SCAN relaxed it, with its middle held. A reconstruction may have been missed.", "The remaining notes are on the crystal's structure and ground state.", "The gap in r²SCAN is typically 20 to 30% too narrow, by our tests.", "r²SCAN can choose the wrong magnetic order, or give one to a crystal that really has none."], "caution": "The crystal's structure or ground state is in some doubt; see the notes after the results.", "structure": {"cell": {"a": 9.976, "c": 5.72}, "sites": [["Gd", "6c", 0.1271, 0.3571, 0], ["Cu", "2a", 0, 0, 0.4634], ["Si", "2b", "1/3", "2/3", 0.5888], ["S", "2b", "1/3", "2/3", 0.2217], ["S", "6c", 0.0911, 0.2544, 0.4771], ["S", "6c", 0.1088, 0.5851, 0.7349]], "relaxed_in": "r²SCAN", "starting_structure": "a calculated one from the Materials Project", "slab": {"atoms": 120, "thickness_A": 24.9, "surface_cell": {"a": 5.72, "b": 17.28, "gamma": 90.0}}}, "values": {"surface_energy_J_per_m2": 0.9, "ionisation_energy_eV": 4.47, "electron_affinity_eV": 2.57, "ionisation_energy_hse06_eV": 4.91, "electron_affinity_hse06_eV": 2.32, "gap_at_face_eV": 0.69, "filled_surface_states_above_valence_top_eV": 0.54, "empty_surface_states_below_conduction_bottom_eV": 0.68, "tensile_surface_stress_averaged_over_directions_N_per_m": 0.3, "outer_atoms_move_out_from_slab_middle_A": {"Gd": -0.34}, "moment_within_spheres_of_topmost_atoms_μB": {"Gd": 6.94}, "their_moment_within_spheres_in_the_crystal_μB": {"Gd": 6.97}}, "ground_state": {"method": "r²SCAN", "program": "dft", "energy_above_hull_meV_per_atom": 0, "magnetic_order": "ferrimagnetic", "kind_of_order_is_decided_in_this_method": false}, "notes_on_the_results": {"notes": ["The cut breaks 16.2 Gd–S (2.79 to 3.12 Å) bonds per nm², besides 2.0 Gd–Cu (3.13 Å) contacts, for the two new faces together.", "Another cut of this face gives 0.97 J/m².", "The remaining notes are on the crystal's structure and ground state.", "The magnetic order is undecided, since the lowest states are too close to rank with confidence.", "The gap depends on the order: in r²SCAN and on the same k-points, another state, with opposed spins and no net moment, has a gap that is 0.05 eV wider."]}, "run_times": {"this_property": ["The learned potential PET-OMat, first guess at the structure, which DFT may not use (24 atoms): 9 s on 4 vCPUs (Intel Xeon).", "The learned potential PET-OMat, screening and relaxations of candidate slabs, 5 runs: from 57 s (at most 96 atoms, 1 face) to 5.2 min (at most 96 atoms, 12 faces) on 16 vCPUs, summing to 13 min.", "r²SCAN relaxation in a fixed cell, 9 runs (spin-polarised, cell with vacuum): from 55 s (72 atoms, 3 k-points, 5 steps) to 12 min (120 atoms, 8 k-points, 6 steps) on 16 vCPUs, summing to 45 min.", "r²SCAN single point, 24 runs (spin-polarised): from 16 s (24 atoms, 36 k-points) to 10 min (72 atoms, 36 k-points, cell with vacuum) on 16 vCPUs, summing to 71 min.", "r²SCAN single point, 2 runs (spin-polarised, cell with vacuum): 35 min (120 atoms, 30 k-points) and 75 min (72 atoms, 36 k-points) on 32 vCPUs (Intel Xeon).", "r²SCAN single point with band energies, 4 runs (spin-polarised): from 16 s (24 atoms, 36 k-points, bands at 1 k-point) to 22 min (120 atoms, 10 k-points, bands at 18 k-points, cell with vacuum) on 16 vCPUs, summing to 40 min.", "HSE06 single point with band energies (24 atoms, 36 k-points, bands at 3 k-points, spin-polarised): 3.4 min on 32 vCPUs (Intel Xeon).", "HSE06 single point, 4 runs (spin-polarised, cell with vacuum): from 5.0 min (48 atoms, 6 k-points) to 19 min (48 atoms, 9 k-points) on 16 vCPUs, summing to 42 min.", "Together these used 117 vCPU-hours.", "These runs were for 7 cuts of its faces together."]}}